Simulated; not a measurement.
{"formula": "Co3SnGe2", "space_group": "P6/mmm", "property": "electron–phonon coupling and superconductivity", "method": {"name": "Harmonic phonons and their coupling to the electrons by linear response in PBEsol, with spin–orbit coupling, and then the isotropic Eliashberg equations, with an assumed μ* of 0.13, the conventional value (arXiv:cond-mat/9604124), which we take at the phonons' root mean square energy", "program": "dft", "known_error": "In our tests on 11 heavy superconductors it gave 0.4 to 3.4 times the measured transition temperatures, and typically 0.8 times."}, "notes": ["The mesh of phonons stands for a supercell 11 Å wide. The electrons' smearing of 0.4 eV, with which the phonons were calculated, can hide a weak charge-density wave. For the sums over the Fermi surface, the phonons and their coupling were interpolated onto a much denser mesh.", "A transition temperature of zero means that none was found down to 0.1 K.", "It's in PBEsol since we don't run r²SCAN's linear response with spin–orbit coupling.", "The remaining notes are on the crystal's structure and ground state.", "r²SCAN puts the magnetic metals Cr, Fe and Co too low in energy beside many of their compounds, so one that has been made can seem unstable, most of all where that element is among its competing phases. r²SCAN puts grey tin, the reference for Sn, about 0.1 eV per atom too far below white tin, the metal (against the real difference in Mehl et al., arXiv:2010.07168). So a metal's formation energy can be about 0.1 eV too high for each Sn atom, as our fit to measured intermetallics also finds, with a wide scatter. That changes its energy above the hull only where elemental Sn is a competing phase."], "caution": "Some of these results are doubtful; see the notes after them.", "values": {"electron_phonon_coupling_lambda": 0.25, "lambda_by_the_element_that_moves": {"Co": 0.1, "Sn": 0.06, "Ge": 0.09}, "three_lowest_branches_share_of_lambda_percent": 29, "most_strongly_coupled_share_of_the_zone_that_gives_half_of_lambda_percent": 39, "superconducting_temperature_K": 0.0, "superconducting_temperature_at_other_mu_star_K": {"0.10": 0, "0.16": 0}, "superconducting_temperature_anisotropic_K": 0.0, "sommerfeld_coefficient_with_phonon_enhancement_mJ_per_K2_per_mol_of_formula_units": 6.2, "states_of_both_spins_at_fermi_level_per_eV_per_atom": 0.35, "plasma_energy_eV": 5.0, "root_mean_square_fermi_speed_1e6_m_per_s": 0.62, "coupling_weighted_logarithmic_mean_phonon_energy_meV": 17, "coupling_weighted_root_mean_square_phonon_energy_meV": 20, "lambda_times_mean_square_phonon_energy_meV2": 100, "phonon_energy_below_which_half_of_lambda_lies_meV": 17, "highest_phonon_energy_meV": 44}, "structure": {"cell": {"a": 5.121, "c": 3.779}, "sites": [["Co", "3f", 0.5, 0, 0], ["Sn", "1a", 0, 0, 0], ["Ge", "2d", "1/3", "2/3", 0.5]], "relaxed_in": "r²SCAN", "starting_structure": "a guess, made by putting other elements into another crystal's structure, and relaxing or resizing it with learned potentials"}, "ground_state": {"method": "r²SCAN", "program": "dft", "energy_above_hull_meV_per_atom": 7, "magnetic_order": "none"}, "notes_on_the_results": {"notes": ["The values aren't for the structure given, but for the one to which it relaxes again in PBEsol without spin–orbit coupling, where its volume is 1.0% smaller.", "With an eighth of the points on the mesh for the Fermi surface, λ comes out within 1%. The full mesh's density of states is within 3% of the converged one. The phonons' own mesh wasn't refined. The phonons were calculated directly at none of the wavevectors that would double the primitive cell, so an instability there could be missed."]}, "run_times": {"this_property": ["PBEsol single point, 2 runs (6 atoms): 7 s (1,300 k-points) and 8 s (150 k-points) on 4 vCPUs (Intel Xeon).", "PBEsol relaxation (6 atoms, 640 k-points, 5 steps): 8 s on 4 vCPUs (Intel Xeon 6975P-C).", "PBEsol+SOC DFPT electron–phonon coupling with its ground state, Boltzmann resistivity and Eliashberg equations (6 atoms, 9×9×9 k-mesh, 3×3×3 q-mesh, 22×22×22 fine k- and q-mesh): 15 min on 60 vCPUs (AMD EPYC).", "Together these used 15 vCPU-hours."]}}